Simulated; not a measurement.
{"formula": "Ca11MgSb9", "space_group": "Iba2", "property": "band gap", "method": {"name": "HSE06, without phonons or spin–orbit coupling", "program": "dft", "known_error": "In our tests HSE06 closed several narrow gaps, of up to 0.3 eV, and an optical one of 0.75 eV. A zero can also be false where the real crystal has a lower symmetry."}, "structure": {"cell": {"a": 11.815, "b": 12.458, "c": 16.741}, "sites": [["Ca", "4a", 0, 0, 0], ["Ca", "8c", 0.0748, 0.2777, 0.0145], ["Ca", "8c", 0.0888, 0.2739, 0.3355], ["Ca", "8c", 0.1642, 0.18, 0.6758], ["Ca", "8c", 0.1841, 0.4445, 0.545], ["Ca", "8c", 0.1847, 0.442, 0.8031], ["Mg", "4a", 0, 0, 0.2799], ["Sb", "4b", 0, 0.5, 0.4233], ["Sb", "8c", 0.0367, 0.3892, 0.1769], ["Sb", "8c", 0.1315, 0.1213, 0.1701], ["Sb", "8c", 0.1506, 0.1414, 0.8632], ["Sb", "8c", 0.1745, 0.1747, 0.4936]], "relaxed_in": "r²SCAN+rVV10", "starting_structure": "a guess, made by putting other elements into another crystal's structure, and relaxing or resizing it with learned potentials"}, "values": {"band_gap_eV": 0.0, "band_gap_with_spin_orbit_eV": null}, "ground_state": {"method": "r²SCAN+rVV10", "program": "dft", "energy_above_hull_meV_per_atom": 0, "band_gap_eV": 0.0, "band_gap_with_spin_orbit_eV": 0.0, "magnetic_order": "none"}, "notes_on_the_results": {"notes": ["HSE06 with spin–orbit coupling wasn't run, since it would probably need more memory than a run is given here.", "The remaining notes are on the crystal's structure and ground state.", "The ground state's Fermi level lies about 0.3 eV below a gap of about 1.2 eV, with 2 holes between them for every 42 atoms."]}, "run_times": {"this_property": ["HSE06 single point with band energies (42 atoms, 4 k-points, bands at 6 k-points): 85 s on 32 vCPUs (AMD EPYC)."]}}